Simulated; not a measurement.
{"formula": "CeCuSi", "space_group": "P6_3/mmc", "property": "a calculation that gave no result", "of": {"calculation": "magnetocrystalline anisotropy", "settings": {"functional": "r2SCAN", "self-consistent": false}}, "method": {"name": "magnetocrystalline anisotropy, for the crystal as relaxed in r²SCAN", "program": "dft"}, "notes": ["The remaining notes are on the crystal's structure and ground state.", "r²SCAN leaves the 4f electron of trivalent Ce at the Fermi level, which can make an insulator a metal. A partly filled 4f shell has several states in r²SCAN, and a calculation can end in one that is up to 0.1 eV per atom above the lowest.", "r²SCAN can give a metal moments that are too large, or that the real one lacks, and can choose the wrong order."], "caution": "The crystal's structure or ground state is in some doubt; see the notes after the results.", "structure": {"cell": {"a": 4.167, "c": 8.175}, "sites": [["Ce", "2a", 0, 0, 0], ["Cu", "2c", "1/3", "2/3", 0.25], ["Si", "2d", "1/3", "2/3", 0.75]], "relaxed_in": "r²SCAN", "starting_structure": "a measured one from the Crystallography Open Database"}, "ground_state": {"method": "r²SCAN", "program": "dft", "energy_above_hull_meV_per_atom": 0, "magnetic_order": "ferromagnetic", "kind_of_order_is_decided_in_this_method": false}, "notes_on_the_results": {"notes": ["The anisotropy is not settled, since the spins' response to spin–orbit coupling could not be solved.", "The remaining notes are on the crystal's structure and ground state.", "Learned potentials relaxed some other structures of this formula and put them higher, and DFT didn't calculate them, so one may still be lower.", "The magnetic order is undecided, since the lowest states are too close to rank with confidence."]}, "run_times": {"this_calculation": ["r²SCAN single point with force-theorem magnetic anisotropy, stopped by an error (6 atoms, 405 k-points, spin-polarised): 29 s on 16 vCPUs (AMD EPYC)."]}}